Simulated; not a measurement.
{"formula": "EuMnRhGe2", "space_group": "I-4m2", "property": "plasma frequency and Fermi velocity", "method": {"name": "r²SCAN", "program": "The DFT code and BoltzTraP2 26.3.1", "known_error": "In our tests on 28 metals, its plasma frequencies missed the measured ones by 13% in the median and were mostly too high, most of all in the magnets Fe and FeSn, at 1.7 and 2.6 times the measured."}, "notes": ["BoltzTraP2 interpolated the bands from 853 irreducible k-points. The sums over the Fermi surface are at 300 K, without spin–orbit coupling, averaged over magnetic domains. The plasma frequency is Drude's, unscreened. All electrons are taken to have one mean free path λ, which isn't calculated. Correlations that make electrons heavier are left out.", "These are the figures of the magnetic order that is given, and can change much with that order.", "The remaining notes are on the crystal's structure and ground state.", "r²SCAN puts Eu's filled 4f levels too high, which narrows the gap of a compound of divalent Eu or closes it, and its volume can be 5% too small. It also binds trivalent Eu too weakly, by about 0.6 eV for each Eu atom beyond its usual error, in our test against measurement.", "r²SCAN can give a metal moments that are too large, or that the real one lacks, and can choose the wrong order."], "caution": "The crystal's structure or ground state is in some doubt; see the notes after the results.", "values": {"plasma_frequency_eV": 1.96, "rms_fermi_velocity_1e5_m_per_s": 1.96, "resistivity_times_mean_free_path_1e-16_ohm_m2": 26.9, "lowest_plasma_frequency_eV": 1.7, "highest_plasma_frequency_eV": 2.09, "resistivity_times_mean_free_path_along_best_axis_1e-16_ohm_m2": 24.2, "resistivity_times_mean_free_path_along_worst_axis_1e-16_ohm_m2": 34.6}, "structure": {"cell": {"a": 4.11, "c": 10.921}, "sites": [["Eu", "2a", 0, 0, 0], ["Mn", "2c", 0, 0.5, 0.25], ["Rh", "2d", 0, 0.5, 0.75], ["Ge", "4e", 0, 0, 0.3802]], "relaxed_in": "r²SCAN", "starting_structure": "a calculated one, made by putting other elements into a structure from the Materials Project or the Crystallography Open Database and relaxing it with the learned potential PET-OMat"}, "ground_state": {"method": "r²SCAN", "program": "dft", "energy_above_hull_meV_per_atom": 27, "magnetic_order": "antiferromagnetic"}, "notes_on_the_results": {"notes": ["The plasma frequency is 2.09 eV in the ab plane and 1.70 along c, with a root mean square of 1.96. On their own k-mesh, these sums have 0.71 states per eV and atom at the Fermi level.", "The resistivity times λ is 24.2 × 10⁻¹⁶ Ω m² in the ab plane and 34.6 along c, with a harmonic mean of 26.9.", "The remaining notes are on the crystal's structure and ground state.", "In its magnetic order, a distortion strains the crystal by up to 0.4%, which is averaged out in the structure that is given."]}, "run_times": {"this_property": ["r²SCAN single point with band energies, 6 runs (10 atoms, 480 k-points, spin-polarised): from 26 s (bands at 134 k-points) to 44 s (bands at 320 k-points) on 16 vCPUs (AMD EPYC), summing to 3.7 min.", "BoltzTraP2, band interpolation and Boltzmann transport, 3 runs (10 atoms, 24 bands): from 7 s (134 irreducible k-points) to 11 s (853 irreducible k-points) on 4 vCPUs (AMD EPYC), summing to 25 s.", "Together these used 61 vCPU-minutes."]}}